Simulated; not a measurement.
{"series": "On surfaces of ZrF₄, HBr hands one Br to a metal atom, and leaves with one of the surface's halogen atoms", "what_changes": "the face or the site", "about": "These values are gathered from the members' own records, and the series may have further members that aren't given here. A pair of members is compared in the methods that have both. The methods disagree on it if two put it in opposite orders, each by more than any stated margin, and it's otherwise too close to tell if one is within that margin. Signs are counted likewise. A percentage is null where the mean size is within the margin. Agreement between methods doesn't show that they're right.", "quantities": [{"quantity": "the barrier from the lowest earlier minimum on the surface to the saddle, in eV", "methods_and_checks": ["A model of a step in thermal atomic layer etching. Materials and reagents are varied systematically, so this pair needn't be a known or workable etch. A star marks what is bound to the surface. Each gas is the one written molecule, though some would condense or form dimers, as those of Al and Ga do strongly. Plane-wave PAW DFT on slabs in the DFT code, with no zero-point terms. A learned potential proposed the structures, r²SCAN+rVV10 converged them, and any other method is a single point on those. This sort missed our check against the temperatures at which chlorosilanes begin to exchange Cl for F on fluoride powders, which tests only an order. Over 14 cases, the path's highest point over the free reagent in r²SCAN+rVV10 put 16 of 22 like pairs (73%) in the measured order, where the mark was 75% and chance gives 50%. No other reagent or sort of surface was tested. Si(CH₃)₄, which doesn't react, lay above SiCl₄ on 5 of the 5 fluorides that have both values, where the mark was 5 of 6. No single step's measured barrier was found. RPBE has no dispersion term, so can put a state that dispersion binds, as it does a large adsorbed molecule, far too high. The methods' agreement is therefore also counted without it. A search with twice the effort and another seed led DFT to a highest saddle or a product over 0.1 eV lower in 8 of 28 repeated cases (by up to 1.19 eV), and to another sort of outcome in 3. On bare oxides alone, it found a lower one in 4 of 7. "], "members": [{"member": "β-ZrF₄(100)", "note": "F* + HBr → Br* + HF. H goes to a terminal F of the same Zr atom. Another pose relaxed to a reacted state, so there may be an easier way. In r²SCAN+rVV10 this path's own products lie 0.3 eV above the saddle. Its own record lists a doubt.", "r²SCAN+rVV10": 0.58, "HSE06-D3(BJ)": 0.61, "rev-vdW-DF2": 0.53, "RPBE": 0.31, "ωB97M-V": 0.69}, {"member": "β-ZrF₄(100) with one added ZrF₄ unit", "note": "F* + HBr → Br* + HF. H goes to a terminal F that isn't bonded to that Zr atom. In r²SCAN+rVV10 this path's own products lie 0.7 eV above the saddle. Its starting surface lies 0.1 eV above its lowest form. Its own record lists a doubt. It counts from the gas bound at another site. Its saddle is very loose, or another motion's.", "r²SCAN+rVV10": 0.32, "HSE06-D3(BJ)": 0.2, "rev-vdW-DF2": 0.18, "RPBE": -0.32, "ωB97M-V": 0.42}], "agreement": {"margin": 0.03, "all methods but RPBE": {"on_each_member's_sign": {"agree": 2, "disagree": 0}, "on_each_pair's_order": {"agree": 1, "disagree": 0}}, "all methods": {"on_each_member's_sign": {"agree": 1, "disagree": 1}, "on_each_pair's_order": {"agree": 1, "disagree": 0}}, "HSE06-D3(BJ) against r²SCAN+rVV10": {"on_each_member's_sign": {"agree": 2, "disagree": 0}, "on_each_pair's_order": {"agree": 1, "disagree": 0}, "mean_difference": -0.045, "mean_absolute_difference_as_percent_of_the_mean_size": 16.7, "mean_absolute_difference_in_changes_between_members_as_percent_of_their_mean_size": 57.7}, "rev-vdW-DF2 against r²SCAN+rVV10": {"on_each_member's_sign": {"agree": 2, "disagree": 0}, "on_each_pair's_order": {"agree": 1, "disagree": 0}, "mean_difference": -0.095, "mean_absolute_difference_as_percent_of_the_mean_size": 21.1, "mean_absolute_difference_in_changes_between_members_as_percent_of_their_mean_size": 34.6}, "ωB97M-V against r²SCAN+rVV10": {"on_each_member's_sign": {"agree": 2, "disagree": 0}, "on_each_pair's_order": {"agree": 1, "disagree": 0}, "mean_difference": 0.105, "mean_absolute_difference_as_percent_of_the_mean_size": 23.3, "mean_absolute_difference_in_changes_between_members_as_percent_of_their_mean_size": 3.8}, "RPBE against r²SCAN+rVV10": {"on_each_member's_sign": {"agree": 1, "disagree": 1}, "on_each_pair's_order": {"agree": 1, "disagree": 0}, "mean_difference": -0.455, "mean_absolute_difference_as_percent_of_the_mean_size": 101.1, "mean_absolute_difference_in_changes_between_members_as_percent_of_their_mean_size": 142.3}}}, {"quantity": "the saddle's energy from the gas, in eV", "methods_and_checks": ["A model of a step in thermal atomic layer etching. Materials and reagents are varied systematically, so this pair needn't be a known or workable etch. A star marks what is bound to the surface. Each gas is the one written molecule, though some would condense or form dimers, as those of Al and Ga do strongly. Plane-wave PAW DFT on slabs in the DFT code, with no zero-point terms. A learned potential proposed the structures, r²SCAN+rVV10 converged them, and any other method is a single point on those. This sort missed our check against the temperatures at which chlorosilanes begin to exchange Cl for F on fluoride powders, which tests only an order. Over 14 cases, the path's highest point over the free reagent in r²SCAN+rVV10 put 16 of 22 like pairs (73%) in the measured order, where the mark was 75% and chance gives 50%. No other reagent or sort of surface was tested. Si(CH₃)₄, which doesn't react, lay above SiCl₄ on 5 of the 5 fluorides that have both values, where the mark was 5 of 6. No single step's measured barrier was found. RPBE has no dispersion term, so can put a state that dispersion binds, as it does a large adsorbed molecule, far too high. The methods' agreement is therefore also counted without it. A search with twice the effort and another seed led DFT to a highest saddle or a product over 0.1 eV lower in 8 of 28 repeated cases (by up to 1.19 eV), and to another sort of outcome in 3. On bare oxides alone, it found a lower one in 4 of 7. "], "members": [{"member": "β-ZrF₄(100)", "note": "F* + HBr → Br* + HF. H goes to a terminal F of the same Zr atom. Another pose relaxed to a reacted state, so there may be an easier way. In r²SCAN+rVV10 this path's own products lie 0.3 eV above the saddle. Its own record lists a doubt.", "r²SCAN+rVV10": -0.06, "HSE06-D3(BJ)": 0.04, "rev-vdW-DF2": 0.07, "RPBE": 0.57, "ωB97M-V": 0.12}, {"member": "β-ZrF₄(100) with one added ZrF₄ unit", "note": "F* + HBr → Br* + HF. H goes to a terminal F that isn't bonded to that Zr atom. In r²SCAN+rVV10 this path's own products lie 0.7 eV above the saddle. Its starting surface lies 0.1 eV above its lowest form. Its own record lists a doubt. Its saddle is very loose, or another motion's.", "r²SCAN+rVV10": -0.32, "HSE06-D3(BJ)": -0.37, "rev-vdW-DF2": -0.25, "RPBE": -0.01, "ωB97M-V": -0.13}], "agreement": {"margin": 0.03, "all methods but RPBE": {"on_each_member's_sign": {"agree": 1, "disagree": 1}, "on_each_pair's_order": {"agree": 1, "disagree": 0}}, "all methods": {"on_each_member's_sign": {"agree": 0, "disagree": 1, "too_close_to_tell": 1}, "on_each_pair's_order": {"agree": 1, "disagree": 0}}, "HSE06-D3(BJ) against r²SCAN+rVV10": {"on_each_member's_sign": {"agree": 1, "disagree": 1}, "on_each_pair's_order": {"agree": 1, "disagree": 0}, "mean_difference": 0.025, "mean_absolute_difference_as_percent_of_the_mean_size": 39.5, "mean_absolute_difference_in_changes_between_members_as_percent_of_their_mean_size": 57.7}, "rev-vdW-DF2 against r²SCAN+rVV10": {"on_each_member's_sign": {"agree": 1, "disagree": 1}, "on_each_pair's_order": {"agree": 1, "disagree": 0}, "mean_difference": 0.1, "mean_absolute_difference_as_percent_of_the_mean_size": 52.6, "mean_absolute_difference_in_changes_between_members_as_percent_of_their_mean_size": 23.1}, "ωB97M-V against r²SCAN+rVV10": {"on_each_member's_sign": {"agree": 1, "disagree": 1}, "on_each_pair's_order": {"agree": 1, "disagree": 0}, "mean_difference": 0.185, "mean_absolute_difference_as_percent_of_the_mean_size": 97.4, "mean_absolute_difference_in_changes_between_members_as_percent_of_their_mean_size": 3.8}, "RPBE against r²SCAN+rVV10": {"on_each_member's_sign": {"agree": 0, "disagree": 1, "too_close_to_tell": 1}, "on_each_pair's_order": {"agree": 1, "disagree": 0}, "mean_difference": 0.47, "mean_absolute_difference_as_percent_of_the_mean_size": 247.4, "mean_absolute_difference_in_changes_between_members_as_percent_of_their_mean_size": 123.1}}}, {"quantity": "the adsorption energy, in eV", "methods_and_checks": ["A model of a step in thermal atomic layer etching. Materials and reagents are varied systematically, so this pair needn't be a known or workable etch. A star marks what is bound to the surface. Each gas is the one written molecule, though some would condense or form dimers, as those of Al and Ga do strongly. Plane-wave PAW DFT on slabs in the DFT code, with no zero-point terms. A learned potential proposed the structures, r²SCAN+rVV10 converged them, and any other method is a single point on those. This sort missed our check against the temperatures at which chlorosilanes begin to exchange Cl for F on fluoride powders, which tests only an order. Over 14 cases, the path's highest point over the free reagent in r²SCAN+rVV10 put 16 of 22 like pairs (73%) in the measured order, where the mark was 75% and chance gives 50%. No other reagent or sort of surface was tested. Si(CH₃)₄, which doesn't react, lay above SiCl₄ on 5 of the 5 fluorides that have both values, where the mark was 5 of 6. No single step's measured barrier was found. RPBE has no dispersion term, so can put a state that dispersion binds, as it does a large adsorbed molecule, far too high. The methods' agreement is therefore also counted without it. A search with twice the effort and another seed led DFT to a highest saddle or a product over 0.1 eV lower in 8 of 28 repeated cases (by up to 1.19 eV), and to another sort of outcome in 3. On bare oxides alone, it found a lower one in 4 of 7. "], "members": [{"member": "β-ZrF₄(100)", "note": "F* + HBr → Br* + HF. Its own record lists a doubt.", "r²SCAN+rVV10": -0.64, "HSE06-D3(BJ)": -0.56, "rev-vdW-DF2": -0.46, "RPBE": 0.25, "ωB97M-V": -0.58}, {"member": "β-ZrF₄(100) with one added ZrF₄ unit", "note": "F* + HBr → Br* + HF. Its starting surface lies 0.1 eV above its lowest form. Its own record lists a doubt.", "r²SCAN+rVV10": -0.64, "HSE06-D3(BJ)": -0.57, "rev-vdW-DF2": -0.44, "RPBE": 0.3, "ωB97M-V": -0.55}], "agreement": {"margin": 0.03, "all methods but RPBE": {"on_each_member's_sign": {"agree": 2, "disagree": 0}, "on_each_pair's_order": {"agree": 0, "disagree": 0, "too_close_to_tell": 1}}, "all methods": {"on_each_member's_sign": {"agree": 0, "disagree": 2}, "on_each_pair's_order": {"agree": 0, "disagree": 0, "too_close_to_tell": 1}}, "HSE06-D3(BJ) against r²SCAN+rVV10": {"on_each_member's_sign": {"agree": 2, "disagree": 0}, "on_each_pair's_order": {"agree": 0, "disagree": 0, "too_close_to_tell": 1}, "mean_difference": 0.075, "mean_absolute_difference_as_percent_of_the_mean_size": 11.7, "mean_absolute_difference_in_changes_between_members_as_percent_of_their_mean_size": null}, "rev-vdW-DF2 against r²SCAN+rVV10": {"on_each_member's_sign": {"agree": 2, "disagree": 0}, "on_each_pair's_order": {"agree": 0, "disagree": 0, "too_close_to_tell": 1}, "mean_difference": 0.19, "mean_absolute_difference_as_percent_of_the_mean_size": 29.7, "mean_absolute_difference_in_changes_between_members_as_percent_of_their_mean_size": null}, "ωB97M-V against r²SCAN+rVV10": {"on_each_member's_sign": {"agree": 2, "disagree": 0}, "on_each_pair's_order": {"agree": 0, "disagree": 0, "too_close_to_tell": 1}, "mean_difference": 0.075, "mean_absolute_difference_as_percent_of_the_mean_size": 11.7, "mean_absolute_difference_in_changes_between_members_as_percent_of_their_mean_size": null}, "RPBE against r²SCAN+rVV10": {"on_each_member's_sign": {"agree": 0, "disagree": 2}, "on_each_pair's_order": {"agree": 0, "disagree": 0, "too_close_to_tell": 1}, "mean_difference": 0.915, "mean_absolute_difference_as_percent_of_the_mean_size": 143.0, "mean_absolute_difference_in_changes_between_members_as_percent_of_their_mean_size": null}}}, {"quantity": "the reaction energy, in eV", "methods_and_checks": ["A model of a step in thermal atomic layer etching. Materials and reagents are varied systematically, so this pair needn't be a known or workable etch. A star marks what is bound to the surface. Each gas is the one written molecule, though some would condense or form dimers, as those of Al and Ga do strongly. Plane-wave PAW DFT on slabs in the DFT code, with no zero-point terms. A learned potential proposed the structures, r²SCAN+rVV10 converged them, and any other method is a single point on those. This sort missed our check against the temperatures at which chlorosilanes begin to exchange Cl for F on fluoride powders, which tests only an order. Over 14 cases, the path's highest point over the free reagent in r²SCAN+rVV10 put 16 of 22 like pairs (73%) in the measured order, where the mark was 75% and chance gives 50%. No other reagent or sort of surface was tested. Si(CH₃)₄, which doesn't react, lay above SiCl₄ on 5 of the 5 fluorides that have both values, where the mark was 5 of 6. No single step's measured barrier was found. RPBE has no dispersion term, so can put a state that dispersion binds, as it does a large adsorbed molecule, far too high. The methods' agreement is therefore also counted without it. A search with twice the effort and another seed led DFT to a highest saddle or a product over 0.1 eV lower in 8 of 28 repeated cases (by up to 1.19 eV), and to another sort of outcome in 3. On bare oxides alone, it found a lower one in 4 of 7. "], "members": [{"member": "β-ZrF₄(100)", "note": "F* + HBr → Br* + HF. Its own record lists a doubt.", "r²SCAN+rVV10": 0.24, "HSE06-D3(BJ)": 0.14, "rev-vdW-DF2": 0.28, "RPBE": 0.42, "ωB97M-V": 0.27}, {"member": "β-ZrF₄(100) with one added ZrF₄ unit", "note": "F* + HBr → Br* + HF. The surfaces before and after are each in the lowest form that was found with the ligand on that atom, and not the path's own. Any moves count from a rebuilt surface, 0.06 eV below the prepared one in r²SCAN+rVV10, in which the Zr atom has 6 F as neighbours. r²SCAN+rVV10 chose those forms, and in rev-vdW-DF2, RPBE and HSE06-D3(BJ) the path's own starting surface is lower, and in RPBE the path's own product is lower. Its own record lists a doubt.", "r²SCAN+rVV10": 0.24, "rev-vdW-DF2": 0.28, "RPBE": 0.33, "HSE06-D3(BJ)": 0.15, "ωB97M-V": 0.29}], "agreement": {"margin": 0.03, "all methods but RPBE": {"on_each_member's_sign": {"agree": 2, "disagree": 0}, "on_each_pair's_order": {"agree": 0, "disagree": 0, "too_close_to_tell": 1}}, "all methods": {"on_each_member's_sign": {"agree": 2, "disagree": 0}, "on_each_pair's_order": {"agree": 0, "disagree": 0, "too_close_to_tell": 1}}, "HSE06-D3(BJ) against r²SCAN+rVV10": {"on_each_member's_sign": {"agree": 2, "disagree": 0}, "on_each_pair's_order": {"agree": 0, "disagree": 0, "too_close_to_tell": 1}, "mean_difference": -0.095, "mean_absolute_difference_as_percent_of_the_mean_size": 39.6, "mean_absolute_difference_in_changes_between_members_as_percent_of_their_mean_size": null}, "rev-vdW-DF2 against r²SCAN+rVV10": {"on_each_member's_sign": {"agree": 2, "disagree": 0}, "on_each_pair's_order": {"agree": 0, "disagree": 0, "too_close_to_tell": 1}, "mean_difference": 0.04, "mean_absolute_difference_as_percent_of_the_mean_size": 16.7, "mean_absolute_difference_in_changes_between_members_as_percent_of_their_mean_size": null}, "ωB97M-V against r²SCAN+rVV10": {"on_each_member's_sign": {"agree": 2, "disagree": 0}, "on_each_pair's_order": {"agree": 0, "disagree": 0, "too_close_to_tell": 1}, "mean_difference": 0.04, "mean_absolute_difference_as_percent_of_the_mean_size": 16.7, "mean_absolute_difference_in_changes_between_members_as_percent_of_their_mean_size": null}, "RPBE against r²SCAN+rVV10": {"on_each_member's_sign": {"agree": 2, "disagree": 0}, "on_each_pair's_order": {"agree": 0, "disagree": 0, "too_close_to_tell": 1}, "mean_difference": 0.135, "mean_absolute_difference_as_percent_of_the_mean_size": 56.2, "mean_absolute_difference_in_changes_between_members_as_percent_of_their_mean_size": null}}}]}